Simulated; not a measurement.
{"title": "Infrared bands before and after a step. First ligand exchange, on α-cristobalite SiO₂(101) with 4.9 single silanols per nm²: Ru(EtCp)(dmpd) binds at O–H and loses dmpd as Hdmpd", "sort": "first ligand exchange", "process": "Steps of this sort occur in a precursor's half-cycle of atomic layer deposition. These molecules and this surface are one of many combinations that were calculated for comparison, and need not be a working process.", "equation": "O–H* + Ru(EtCp)(dmpd) → O–Ru(EtCp)* + Hdmpd", "notation": "A star marks what is bound to the surface. EtCp is ethylcyclopentadienyl and dmpd is 2,4-dimethylpentadienyl.", "surface": "α-cristobalite SiO₂(101) with 4.9 single silanols per nm²", "molecules": ["Ru(EtCp)(dmpd), (2,4-dimethylpentadienyl)(ethylcyclopentadienyl)ruthenium (DER)", "Hdmpd, 2,4-dimethyl-1,3-pentadiene"], "series": [{"series": "on several surfaces: Ru(EtCp)(dmpd) binds at X–H and loses dmpd as Hdmpd", "what_changes": "the surface", "here": "α-cristobalite SiO₂(101) with 4.9 single silanols per nm²"}, {"series": "on α-cristobalite SiO₂(101) with 4.9 single silanols per nm²: Ru(EtCp)(dmpd) binds at O–H and loses L as HL", "what_changes": "which ligand L reacts", "here": "dmpd"}], "method": {"structures": "The slab was cut from the bulk crystal, with two sheets of tetrahedra. Its lowest layers are held at the bulk's places, and their cut bonds are capped with H. Its top was annealed with the learned potential PET-MAD-S 1.6, and r²SCAN+rVV10 then chose among several forms. The cell has r²SCAN+rVV10's own lattice constants. A learned potential (or in a few steps a rule) proposed the step's product, and r²SCAN+rVV10 in our DFT code relaxed it and the surface before the step. Lower forms may exist. The periodic cell is 12.86 by 12.86 Å at 99°, with about 10 Å of vacuum along z. For this record each method relaxed all but the 40 held atoms again, in that same cell, by our quasi-Newton optimiser on VASP's forces, to 0.015 eV/Å unless a doubt says otherwise.", "dft": "Plane-wave PAW DFT in VASP 6.6.1, with a cutoff of 520 eV, the Γ point alone, Gaussian smearing of 0.01 eV, a dipole correction, and no spin unless a note says so. A value is r²SCAN+rVV10's unless it names another method.", "vibrations": "Each method's force constants are from central differences of its forces, at ±0.03 Å, or ±0.015 Å for an H on C, N, O, F or another H. Only the atoms whose positions are listed move: the added and the reacting groups, some other groups whose bond to H the step stretches, shortens or turns, and some of the atoms that hold them. The others are held in place, and atoms that a translation of the slab relates share their constants.", "bands": "A band gathers nearby modes with one assignment, and gives their summed intensity and their mean wavenumber, weighted by the intensities of r²SCAN+rVV10's modes. Another method's modes, and those with every moving H replaced by D, are matched by overlap, and left out where that is poor. Modes under 300 cm⁻¹ aren't given, nor the slab's own, nor most that are dark because like groups move out of phase. A band's coupling is the kinetic energy that the held neighbours would have as free masses, as a share of its own. It's stated from 4%, where the band is less sure, and the band is left out from 8%, or from 30% for a ligand's own motion. Some that are given still lie among the slab's own phonons, and would mix with them.", "assignments": "Our code makes the assignments, by each bond's share of the potential energy and the bends' kinetic energies. Shares are rough for bends, and for bonds in a ring or a bridge, so a name with a share under half is unsure too. “On” lists a group's bonded neighbours, and a dash says nothing of a bond's order. Symmetric and antisymmetric compare a bridge's bonds to like atoms, and otherwise the like bonds of the atom that is named first. A skeletal bend changes the directions of the named atom's bonds to heavy atoms. Its share is scaled down above 1100 cm⁻¹, where such motion is mostly recoil. A group is called hydrogen-bonded if its H points towards a C, N, O or F within 2.2 Å, and weakly so within 2.6 Å. Those limits are 2.3 and 2.9 Å for a heavier chalcogen or halogen, and 1.8 and 2.05 Å for a hydride. A force constant is the Cartesian one between the bond's two atoms, along the bond, and not a valence one.", "intensities": "An intensity is the usual double-harmonic one, per mole of cells, for only the named directions of the field. The normal one is from the slope of the whole cell's dipole, so it includes the slab's screening, and is that for a field in the vacuum. That slope is found from the forces in fields of ±0.1 V/Å in PBEsol, and otherwise from the displacements. The in-plane one sums both directions, from PBEsol's Born charges by perturbation theory, with no dipole correction. These are rough on so few k-points, and what their sum misses zero by is taken off the slab's own heavy atoms. ", "anharmonicity": "“With anharmonicity” is an estimate for stretches of H, which takes each bond as a Morse oscillator whose exponent is from DFT's forces at ±0.06 Å, with one exponent for all of a carbon's H. It's rough for hydrogen-bonded groups."}, "known_errors": ["Against 27 measured bands of groups on oxides and nitrides, mostly as powders or films, r²SCAN+rVV10's wavenumbers (with anharmonicity for stretches of H, and otherwise harmonic) are a median 1.5% off, or 27 cm⁻¹, with 11 too high. 25 are within 6%, and the worst is 9% off. Of 24 differences of 20 cm⁻¹ or more between like bands, 19 have the right sign, and their median error is 60%. 2 more measured bands couldn't be matched with a calculated one. 1 hadn't finished, and couldn't turn the verdict. That missed our marks, which were a median of 2.5%, nine in ten within 6%, four signs in five, and differences to 50%.", "Intensities weren't checked on surfaces. In 21 measured bands of 8 small gases, r²SCAN+rVV10's are a median 18% off, and lie between 0.7 and 1.6 times the measured ones, which are themselves unsure by 10 to 20%.", "On 10 structures, letting one more shell of atoms move moved the bands above 1200 cm⁻¹ by a median of under 0.1% (at most 0.9%), and moved or split the lower ones by a median 0.7% (at most 7.4%). The former's intensities of over 10 km/mol changed by a median of under 1% (at most 87%).", "On 10 structures, a cutoff of 800 eV with finer grids (or on a metal a finer k-mesh and semicore shells) moved the bands above 1200 cm⁻¹ by a median 0.4% (at most 0.9%), and moved or split the lower ones by a median 0.2% (at most 2.1%). The former's intensities of over 10 km/mol changed by a median 3% (at most 25%).", "Wavenumbers are unscaled, and are for this one structure at rest, with its periodic images moving in phase. Overtones, Fermi resonances, line widths, temperature, other conformers and sites, and coupling to groups that are held are all left out."], "before_the_step": {"moving_atoms": "Si₃H₃O₃", "modes_given": "9 of 27", "bands": [{"assignment": "O–H stretch of weakly hydrogen-bonded OH on Si", "at": "O105 O106", "modes": 2, "harmonic_per_cm": {"r²SCAN+rVV10": 3773, "rev-vdW-DF2": 3622, "PBEsol": 3588}, "with_anharmonicity_per_cm": 3582, "harmonic_with_D_per_cm": 2747, "normal_intensity_km_per_mol": {"r²SCAN+rVV10": 8.9, "rev-vdW-DF2": 6.0, "PBEsol": 3.4}, "bond_Å": {"r²SCAN+rVV10": 0.964, "rev-vdW-DF2": 0.976, "PBEsol": 0.979}, "force_constant_eV_per_Å2": 48.9, "hydrogen_bond": "2.55 Å from H to O"}, {"assignment": "O–H stretch of weakly hydrogen-bonded OH on Si", "at": "O98", "modes": 1, "harmonic_per_cm": {"r²SCAN+rVV10": 3697, "rev-vdW-DF2": 3540, "PBEsol": 3493}, "with_anharmonicity_per_cm": 3500, "harmonic_with_D_per_cm": 2693, "bond_Å": {"r²SCAN+rVV10": 0.968, "rev-vdW-DF2": 0.981, "PBEsol": 0.984}, "force_constant_eV_per_Å2": 47.1, "hydrogen_bond": "2.30 Å from H to O"}, {"assignment": "bend of OH on Si", "at": "O98", "share_percent": 61, "mixed_with": "Si–O stretch of OH on Si (21%); motion of the slab's own bonds (17%)", "modes": 1, "harmonic_per_cm": {"r²SCAN+rVV10": 983, "rev-vdW-DF2": 976, "PBEsol": 991}}, {"assignment": "Si–O stretch of OH on Si", "at": "O98 O105 O106", "share_percent": 51, "mixed_with": "bend of OH on Si (29%); motion of the slab's own bonds (20%)", "modes": 5, "harmonic_per_cm": {"r²SCAN+rVV10": 915, "rev-vdW-DF2": 894, "PBEsol": 905}, "range_per_cm": [891, 957], "harmonic_with_D_per_cm": 873, "bond_Å": {"r²SCAN+rVV10": 1.63, "rev-vdW-DF2": 1.644, "PBEsol": 1.641}, "force_constant_eV_per_Å2": 26.4}], "strongest_left_out_for_their_coupling": ["torsion of OH on Si"]}, "after_the_step": {"moving_atoms": "RuSi₃C₇H₁₁O₃", "modes_given": "45 of 75", "bands": [{"assignment": "O–H stretch of OH on Ru and Si", "at": "O105", "modes": 1, "harmonic_per_cm": {"r²SCAN+rVV10": 3793, "rev-vdW-DF2": 3670, "PBEsol": 3694}, "with_anharmonicity_per_cm": 3608, "harmonic_with_D_per_cm": 2760, "bond_Å": {"r²SCAN+rVV10": 0.963, "rev-vdW-DF2": 0.973, "PBEsol": 0.973}, "force_constant_eV_per_Å2": 48.9}, {"assignment": "O–H stretch of hydrogen-bonded OH on Si", "at": "O106", "modes": 1, "harmonic_per_cm": {"r²SCAN+rVV10": 3506, "rev-vdW-DF2": 3341, "PBEsol": 3292}, "with_anharmonicity_per_cm": 3279, "harmonic_with_D_per_cm": 2556, "bond_Å": {"r²SCAN+rVV10": 0.978, "rev-vdW-DF2": 0.991, "PBEsol": 0.995}, "force_constant_eV_per_Å2": 42.9, "hydrogen_bond": "2.04 Å from H to O"}, {"assignment": "C–H stretch of CH on two C and Ru", "at": "C114 C118 C119 C120", "modes": 4, "harmonic_per_cm": {"r²SCAN+rVV10": 3201, "rev-vdW-DF2": 3115, "PBEsol": 3122}, "range_per_cm": [3190, 3216], "with_anharmonicity_per_cm": 3074, "harmonic_with_D_per_cm": 2369, "normal_intensity_km_per_mol": {"r²SCAN+rVV10": 2.6, "rev-vdW-DF2": 3.0, "PBEsol": 2.3}, "in_plane_intensity_km_per_mol": {"PBEsol": 8.9}, "bond_Å": {"r²SCAN+rVV10": 1.082, "rev-vdW-DF2": 1.091, "PBEsol": 1.093}, "force_constant_eV_per_Å2": 33.5}, {"assignment": "antisymmetric C–H stretch of CH₃ on C", "at": "C117", "modes": 2, "harmonic_per_cm": {"r²SCAN+rVV10": 3098, "rev-vdW-DF2": 3012, "PBEsol": 3034}, "range_per_cm": [3095, 3104], "with_anharmonicity_per_cm": 2969, "harmonic_with_D_per_cm": 2294, "normal_intensity_km_per_mol": {"r²SCAN+rVV10": 3.3, "rev-vdW-DF2": 3.0, "PBEsol": 2.8}, "in_plane_intensity_km_per_mol": {"PBEsol": 28}, "bond_Å": {"r²SCAN+rVV10": 1.093, "rev-vdW-DF2": 1.102, "PBEsol": 1.103}, "force_constant_eV_per_Å2": 29.9}, {"assignment": "antisymmetric C–H stretch of CH₂ on two C", "at": "C116", "modes": 1, "harmonic_per_cm": {"r²SCAN+rVV10": 3028, "rev-vdW-DF2": 2939, "PBEsol": 2964}, "with_anharmonicity_per_cm": 2895, "harmonic_with_D_per_cm": 2240, "normal_intensity_km_per_mol": {"r²SCAN+rVV10": 0.0, "rev-vdW-DF2": 0.3, "PBEsol": 0.1}, "in_plane_intensity_km_per_mol": {"PBEsol": 9.6}, "bond_Å": {"r²SCAN+rVV10": 1.097, "rev-vdW-DF2": 1.106, "PBEsol": 1.107}, "force_constant_eV_per_Å2": 28.7}, {"assignment": "symmetric C–H stretch of CH₃ on C", "at": "C117", "modes": 1, "harmonic_per_cm": {"r²SCAN+rVV10": 3021, "rev-vdW-DF2": 2944, "PBEsol": 2954}, "with_anharmonicity_per_cm": 2892, "harmonic_with_D_per_cm": 2170, "normal_intensity_km_per_mol": {"r²SCAN+rVV10": 1.4, "rev-vdW-DF2": 1.1, "PBEsol": 1.2}, "in_plane_intensity_km_per_mol": {"PBEsol": 22}, "bond_Å": {"r²SCAN+rVV10": 1.093, "rev-vdW-DF2": 1.102, "PBEsol": 1.103}, "force_constant_eV_per_Å2": 29.9}, {"assignment": "symmetric C–H stretch of CH₂ on two C", "at": "C116", "modes": 1, "harmonic_per_cm": {"r²SCAN+rVV10": 2983, "rev-vdW-DF2": 2898, "PBEsol": 2919}, "with_anharmonicity_per_cm": 2850, "harmonic_with_D_per_cm": 2173, "normal_intensity_km_per_mol": {"r²SCAN+rVV10": 23, "rev-vdW-DF2": 21, "PBEsol": 17}, "in_plane_intensity_km_per_mol": {"PBEsol": 4.2}, "bond_Å": {"r²SCAN+rVV10": 1.099, "rev-vdW-DF2": 1.108, "PBEsol": 1.109}, "force_constant_eV_per_Å2": 28.1}, {"assignment": "antisymmetric deformation of CH₃ on C", "at": "C117", "share_percent": 75, "modes": 2, "harmonic_per_cm": {"r²SCAN+rVV10": 1494, "rev-vdW-DF2": 1453, "PBEsol": 1425}, "range_per_cm": [1485, 1501], "harmonic_with_D_per_cm": 1074, "normal_intensity_km_per_mol": {"r²SCAN+rVV10": 1.7, "rev-vdW-DF2": 0.7, "PBEsol": 3.1}, "in_plane_intensity_km_per_mol": {"PBEsol": 10}}, {"assignment": "C–C stretch of CH on two C and Ru", "at": "C114 C118", "share_percent": 27, "mixed_with": "bend of CH on two C and Ru (24%)", "modes": 1, "harmonic_per_cm": {"r²SCAN+rVV10": 1478, "rev-vdW-DF2": 1439}, "normal_intensity_km_per_mol": {"r²SCAN+rVV10": 0.2, "rev-vdW-DF2": 1.1}, "bond_Å": {"r²SCAN+rVV10": 1.438, "rev-vdW-DF2": 1.443, "PBEsol": 1.441}, "force_constant_eV_per_Å2": 26.7}, {"assignment": "scissor of CH₂ on two C", "at": "C116", "share_percent": 75, "modes": 1, "harmonic_per_cm": {"r²SCAN+rVV10": 1458, "rev-vdW-DF2": 1415, "PBEsol": 1394}, "normal_intensity_km_per_mol": {"r²SCAN+rVV10": 2.4, "rev-vdW-DF2": 2.1, "PBEsol": 2.1}, "in_plane_intensity_km_per_mol": {"PBEsol": 6.1}}, {"assignment": "bend of CH on two C and Ru", "at": "C119 C120", "share_percent": 36, "mixed_with": "C–C stretch of CH on two C and Ru (29%); umbrella of CH₃ on C (16%)", "modes": 2, "harmonic_per_cm": {"r²SCAN+rVV10": 1400, "rev-vdW-DF2": 1367, "PBEsol": 1369}, "range_per_cm": [1394, 1405], "normal_intensity_km_per_mol": {"r²SCAN+rVV10": 2.2, "rev-vdW-DF2": 1.4, "PBEsol": 0.7}, "in_plane_intensity_km_per_mol": {"PBEsol": 2.7}}, {"assignment": "C–C stretch of CH on two C and Ru", "at": "C114 C118 C119 C120", "share_percent": 40, "mixed_with": "bend of CH on two C and Ru (19%)", "modes": 2, "harmonic_per_cm": {"r²SCAN+rVV10": 1386, "rev-vdW-DF2": 1353, "PBEsol": 1342}, "range_per_cm": [1376, 1390], "normal_intensity_km_per_mol": {"r²SCAN+rVV10": 0.4, "rev-vdW-DF2": 1.2, "PBEsol": 2.2}, "in_plane_intensity_km_per_mol": {"PBEsol": 9.5}, "bond_Å": {"r²SCAN+rVV10": 1.437, "rev-vdW-DF2": 1.442, "PBEsol": 1.44}, "force_constant_eV_per_Å2": 27.1}, {"assignment": "bend of CH on two C and Ru", "at": "C118 C119 C120", "share_percent": 28, "mixed_with": "C–C stretch of CH on two C and Ru (24%); wag of CH₂ on two C (23%)", "modes": 1, "harmonic_per_cm": {"r²SCAN+rVV10": 1329, "rev-vdW-DF2": 1296, "PBEsol": 1290}, "normal_intensity_km_per_mol": {"r²SCAN+rVV10": 2.9, "rev-vdW-DF2": 2.2, "PBEsol": 3.6}, "in_plane_intensity_km_per_mol": {"PBEsol": 6.4}}, {"assignment": "twist of CH₂ on two C", "at": "C116", "share_percent": 53, "mixed_with": "rock of CH₃ on C (23%); bend of CH on two C and Ru (15%)", "modes": 1, "harmonic_per_cm": {"r²SCAN+rVV10": 1283, "rev-vdW-DF2": 1244, "PBEsol": 1227}, "harmonic_with_D_per_cm": 979, "normal_intensity_km_per_mol": {"r²SCAN+rVV10": 1.0, "rev-vdW-DF2": 1.0, "PBEsol": 1.1}, "in_plane_intensity_km_per_mol": {"PBEsol": 3.0}}, {"assignment": "bend of CH on two C and Ru", "at": "C114 C118 C119 C120", "share_percent": 40, "mixed_with": "C–C stretch of CH on two C and Ru (22%)", "modes": 2, "harmonic_per_cm": {"r²SCAN+rVV10": 1214, "rev-vdW-DF2": 1184, "PBEsol": 1178}, "range_per_cm": [1208, 1238], "normal_intensity_km_per_mol": {"r²SCAN+rVV10": 0.9, "rev-vdW-DF2": 0.9, "PBEsol": 0.4}, "in_plane_intensity_km_per_mol": {"PBEsol": 5.2}}, {"assignment": "rock of CH₃ on C", "at": "C117", "share_percent": 38, "mixed_with": "C–C stretch of CH₃ on C (16%)", "modes": 2, "harmonic_per_cm": {"r²SCAN+rVV10": 1077, "rev-vdW-DF2": 1048, "PBEsol": 1047}, "range_per_cm": [1069, 1093], "harmonic_with_D_per_cm": 889, "normal_intensity_km_per_mol": {"r²SCAN+rVV10": 0.1, "rev-vdW-DF2": 1.4, "PBEsol": 4.5}}, {"assignment": "bend of OH on Si", "at": "O106", "share_percent": 43, "mixed_with": "bend of CH on two C and Ru (27%)", "modes": 2, "harmonic_per_cm": {"r²SCAN+rVV10": 1059, "rev-vdW-DF2": 1042, "PBEsol": 1045}}, {"assignment": "bend of CH on two C and Ru", "at": "C114 C118 C119 C120", "share_percent": 59, "mixed_with": "C–C stretch of CH on two C and Ru (23%)", "modes": 2, "harmonic_per_cm": {"r²SCAN+rVV10": 1026, "rev-vdW-DF2": 999, "PBEsol": 995}, "range_per_cm": [1024, 1051]}, {"assignment": "Si–O stretch of O on Ru and Si", "at": "O98", "share_percent": 76, "modes": 1, "harmonic_per_cm": {"r²SCAN+rVV10": 1014, "rev-vdW-DF2": 981, "PBEsol": 988}, "harmonic_with_D_per_cm": 1014, "bond_Å": {"r²SCAN+rVV10": 1.592, "rev-vdW-DF2": 1.605, "PBEsol": 1.604}, "force_constant_eV_per_Å2": 31.0}, {"assignment": "C–C stretch of CH₃ on C", "at": "C117", "share_percent": 42, "mixed_with": "rock of CH₃ on C (17%); bend of CH on two C and Ru (16%)", "modes": 1, "harmonic_per_cm": {"r²SCAN+rVV10": 985, "rev-vdW-DF2": 961, "PBEsol": 961}, "normal_intensity_km_per_mol": {"r²SCAN+rVV10": 0.2, "rev-vdW-DF2": 0.2, "PBEsol": 0.7}, "in_plane_intensity_km_per_mol": {"PBEsol": 0.7}, "bond_Å": {"r²SCAN+rVV10": 1.525, "rev-vdW-DF2": 1.53, "PBEsol": 1.522}, "force_constant_eV_per_Å2": 18.3}, {"assignment": "bend of OH on Ru and Si", "at": "O105", "modes": 1, "harmonic_per_cm": {"r²SCAN+rVV10": 968, "rev-vdW-DF2": 949, "PBEsol": 930}}, {"assignment": "Si–O stretch of OH on Si", "at": "O106", "modes": 1, "harmonic_per_cm": {"r²SCAN+rVV10": 927, "rev-vdW-DF2": 892, "PBEsol": 903}, "harmonic_with_D_per_cm": 927, "bond_Å": {"r²SCAN+rVV10": 1.627, "rev-vdW-DF2": 1.642, "PBEsol": 1.639}, "force_constant_eV_per_Å2": 26.3}, {"assignment": "Si–O stretch of OH on Ru and Si", "at": "O105", "share_percent": 66, "modes": 1, "harmonic_per_cm": {"r²SCAN+rVV10": 855, "rev-vdW-DF2": 821, "PBEsol": 834}, "harmonic_with_D_per_cm": 854, "bond_Å": {"r²SCAN+rVV10": 1.66, "rev-vdW-DF2": 1.675, "PBEsol": 1.668}, "force_constant_eV_per_Å2": 21.0}, {"assignment": "bend of CH on two C and Ru", "at": "C114 C118 C119 C120", "share_percent": 66, "mixed_with": "skeletal bend at CH on two C and Ru (9%)", "modes": 6, "harmonic_per_cm": {"r²SCAN+rVV10": 847, "rev-vdW-DF2": 822, "PBEsol": 820}, "range_per_cm": [823, 909], "harmonic_with_D_per_cm": 700}, {"assignment": "rock of CH₂ on two C", "at": "C116", "share_percent": 48, "mixed_with": "rock of CH₃ on C (32%)", "modes": 1, "harmonic_per_cm": {"r²SCAN+rVV10": 789, "rev-vdW-DF2": 768, "PBEsol": 757}, "harmonic_with_D_per_cm": 607}, {"assignment": "skeletal bend at CH on two C and Ru", "at": "C114 C118 C119", "share_percent": 51, "mixed_with": "antisymmetric Ru–C stretch of CH on two C and Ru (32%)", "modes": 1, "harmonic_per_cm": {"r²SCAN+rVV10": 581, "rev-vdW-DF2": 558, "PBEsol": 564}, "harmonic_with_D_per_cm": 508, "in_plane_intensity_km_per_mol": {"PBEsol": 0.5}}, {"assignment": "antisymmetric Ru–C stretch of CH on two C and Ru", "at": "C118 C120", "share_percent": 51, "modes": 1, "harmonic_per_cm": {"r²SCAN+rVV10": 489, "rev-vdW-DF2": 476, "PBEsol": 491}, "harmonic_with_D_per_cm": 459, "normal_intensity_km_per_mol": {"r²SCAN+rVV10": 2.0, "rev-vdW-DF2": 2.0, "PBEsol": 1.4}, "in_plane_intensity_km_per_mol": {"PBEsol": 1.2}, "bond_Å": {"r²SCAN+rVV10": 2.095, "rev-vdW-DF2": 2.104, "PBEsol": 2.084}, "force_constant_eV_per_Å2": 9.5}, {"assignment": "symmetric Ru–C stretch of CH on two C and Ru", "at": "C119 C120", "share_percent": 54, "coupling_percent": 5, "modes": 1, "harmonic_per_cm": {"r²SCAN+rVV10": 447, "rev-vdW-DF2": 435, "PBEsol": 450}, "harmonic_with_D_per_cm": 415, "normal_intensity_km_per_mol": {"r²SCAN+rVV10": 1.4, "rev-vdW-DF2": 1.4, "PBEsol": 2.3}, "bond_Å": {"r²SCAN+rVV10": 2.106, "rev-vdW-DF2": 2.117, "PBEsol": 2.094}, "force_constant_eV_per_Å2": 9.0}, {"assignment": "Ru–C stretch of CH on two C and Ru", "at": "C118 C119", "share_percent": 28, "mixed_with": "skeletal bend at Ru on five C and two O (16%); skeletal bend at CH on two C and Ru (16%)", "coupling_percent": 5, "modes": 1, "harmonic_per_cm": {"r²SCAN+rVV10": 378, "rev-vdW-DF2": 366, "PBEsol": 370}, "harmonic_with_D_per_cm": 342, "normal_intensity_km_per_mol": {"r²SCAN+rVV10": 1.0, "rev-vdW-DF2": 1.1, "PBEsol": 0.7}, "in_plane_intensity_km_per_mol": {"PBEsol": 1.6}, "bond_Å": {"r²SCAN+rVV10": 2.115, "rev-vdW-DF2": 2.126, "PBEsol": 2.104}, "force_constant_eV_per_Å2": 8.7}], "strongest_left_out_for_their_coupling": ["bend of OH on Ru and Si", "Ru–O stretch of O on Ru and Si", "Ru–O stretch of OH on Ru and Si", "torsion of OH on Si", "Ru–C stretch of CH on two C and Ru"]}, "difference_spectrum": {"about": "r²SCAN+rVV10's harmonic spectrum of the moving groups alone, after the step less before, for a field along the normal, with Gaussian lines 20 cm⁻¹ wide at half height. These are its largest peaks above 1150 cm⁻¹ that come from the bands given, each as the km/mol of one line of the same height. A band that only shifts makes a loss beside a gain, though one of the two can be too low or too weak to be listed. Gases aren't included. Nor are any groups that were held, whose intensities can change by as much or more, as an adsorbate screens or turns them.", "peaks": [{"per_cm": 3794, "mostly": "O–H stretch of OH on Ru and Si"}, {"per_cm": 3772, "loss": 8.5, "mostly": "O–H stretch of weakly hydrogen-bonded OH on Si"}, {"per_cm": 3697, "mostly": "O–H stretch of weakly hydrogen-bonded OH on Si"}, {"per_cm": 3506, "mostly": "O–H stretch of hydrogen-bonded OH on Si"}, {"per_cm": 3211, "gain": 1.2, "mostly": "C–H stretch of CH on two C and Ru"}, {"per_cm": 3194, "gain": 1.3, "mostly": "C–H stretch of CH on two C and Ru"}, {"per_cm": 3104, "gain": 3.3, "mostly": "antisymmetric C–H stretch of CH₃ on C"}, {"per_cm": 3021, "gain": 1.4, "mostly": "symmetric C–H stretch of CH₃ on C"}, {"per_cm": 2983, "gain": 23, "mostly": "symmetric C–H stretch of CH₂ on two C"}, {"per_cm": 1458, "gain": 2.4, "mostly": "scissor of CH₂ on two C"}, {"per_cm": 1394, "gain": 2.5, "mostly": "bend of CH on two C and Ru"}, {"per_cm": 1329, "gain": 2.9, "mostly": "bend of CH on two C and Ru"}], "held_groups": "By PBEsol's forces in fields of ±0.1 V/Å, and with each bond as a local mode, the held bonds' stretches' summed normal intensity goes from 35 to 22 km/mol for 5 O–H."}, "run_times": ["r²SCAN+rVV10 relaxation in VASP, after a rough warm-up in PBEsol, 2 runs (112 to 128 atoms): 509 to 1,604 s each on 32 vCPUs (AMD EPYC).", "r²SCAN+rVV10 force constants and dipole derivatives by finite differences in VASP, after a rough warm-up in PBEsol, 11 runs (112 to 128 atoms): 931 to 7,792 s each on 32 vCPUs (AMD EPYC, Intel Xeon).", "rev-vdW-DF2 relaxation in VASP, after a rough warm-up in PBEsol, 2 runs (112 to 128 atoms): 1,349 to 4,330 s each on 16 vCPUs (AMD EPYC).", "rev-vdW-DF2 force constants and dipole derivatives by finite differences in VASP, after a rough warm-up in PBEsol, 8 runs (112 to 128 atoms): 891 to 13,474 s each on 16 vCPUs (AMD EPYC).", "PBEsol relaxation in VASP, after a rough warm-up in PBEsol, 2 runs (112 to 128 atoms): 649 to 2,990 s each on 16 vCPUs (AMD EPYC).", "PBEsol force constants and dipole derivatives by finite differences in VASP, after a rough warm-up in PBEsol, 8 runs (112 to 128 atoms): 567 to 5,641 s each on 16 vCPUs (AMD EPYC, Intel Xeon).", "PBEsol Born charges by perturbation theory in VASP, after a rough warm-up in PBEsol, 2 runs (112 to 128 atoms): 2,656 to 4,919 s each on 16 vCPUs (AMD EPYC, Intel Xeon).", "PBEsol forces in two fields along the normal in VASP, after a rough warm-up in PBEsol, 2 runs (112 to 128 atoms): 276 to 617 s each on 16 vCPUs (AMD EPYC)."]}